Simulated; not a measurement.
{"formula": "MgFeCrO4", "space_group": "P4_122", "property": "orbital make-up of the electronic states", "method": {"name": "r²SCAN+U (U = 2.5 eV on Fe and 1 eV on Cr), with Löwdin's projections of the states", "program": "our DFT code", "known_error": "In our tests on eleven compounds of Cr to Ni, VASP's U, which acts on other orbitals than our DFT code's, gave the d states 1 to 9 points more of the valence edge, in one made the lowest empty state another band's, and moved the d states' centre up by up to 0.4 eV and the anion's p down by up to 0.6 in the five where those were compared, while another choice of orbitals often changes a share by 10 to 60% of itself."}, "notes": ["Our DFT code projects the states on free atoms' orbitals, made orthogonal by Löwdin's method, and our own script averages over energy, so counts and shares are approximate.", "A shell's centre is the mean energy of the middle 80% of its filled states, over all its element's atoms, and its marks are the means around their 10% and 90% points. Its count includes its share of the bonds, so a formally empty shell has one too.", "What a shell has below the lowest energy that is counted, as in the 2s bands of N, O and F, is left out, so its count can be short.", "Energies are from the valence-band top, and states are counted down to −12 eV. A shell may have gaps between its marks, so its centre is a mean and needn't be a level. Weight in a distant band can pull a mark far out, and the centre too.", "The U lowers the filled states of the shell that it acts on and raises the empty ones, so these figures depend on its size.", "The shares of the highest filled and the lowest empty state are means over any states that are degenerate with them. Those within 0.3 eV can differ, since a flatter band nearby can outweigh that state.", "The rest of the states lies in shells that aren't named, such as most elements' outer s, or in no orbital, as between the atoms. Most metals' empty p shells aren't projected on, so their neighbours' counts and shares take in part of that weight.", "The remaining notes are on the crystal's structure and ground state.", "In our tests on oxides, the gap in r²SCAN with a U missed measured ones by 0.5 eV on average, and was about as often too wide as too narrow.", "r²SCAN+U can choose the wrong magnetic order, or give one to a crystal that really has none."], "structure": {"cell": {"a": 5.94, "c": 8.41}, "sites": [["Mg", "4c", 0.2519, 0.2519, 0.375], ["Fe", "4a", 0, 0.2524, 0], ["Cr", "4b", 0.5, 0.2497, 0], ["O", "8d", 0.0214, 0.2536, 0.7584], ["O", "8d", 0.2544, 0.4797, 0.9869]], "relaxed_in": "r²SCAN+U (U = 2.5 eV on Fe and 1 eV on Cr)", "starting_structure": "a calculated one from the Open Quantum Materials Database"}, "values": {"filled_shells": {"Fe 3d": {"electrons_per_atom": 5.6, "centre_eV": -6.25, "lower_mark_eV": -7.5, "upper_mark_eV": -2.4}, "Cr 3d": {"electrons_per_atom": 4.1, "centre_eV": -2.24, "lower_mark_eV": -5.4, "upper_mark_eV": -0.4}, "O 2p": {"electrons_per_atom": 5.2, "centre_eV": -3.5, "lower_mark_eV": -5.7, "upper_mark_eV": -1.4}}, "shares_within_0.3_eV_of_the_valence_band_top_percent": {"Cr 3d": 63, "O 2p": 32, "Fe 3d": 2, "the rest": 4}, "shares_within_0.3_eV_of_the_conduction_band_bottom_percent": {"Fe 3d": 89, "O 2p": 6, "Cr 3d": 3, "the rest": 2}, "shares_of_the_highest_filled_state_percent": {"Cr 3d": 62, "O 2p": 34, "Fe 3d": 1, "the rest": 3}, "shares_of_the_lowest_empty_state_percent": {"Fe 3d": 90, "O 2p": 7, "Cr 3d": 1, "the rest": 2}, "other_spins_edge_below_the_valence_band_top_eV": 0.55, "other_spins_edge_above_the_conduction_band_bottom_eV": 1.99, "top_and_bottom_have_opposite_spins": false}, "ground_state": {"method": "r²SCAN+U", "program": "our DFT code", "energy_above_hull_meV_per_atom": 18, "magnetic_order": "ferrimagnetic"}, "run_times": {"this_property": ["Our DFT code, r²SCAN+U single point with density of states (28 atoms, 75 k-points, 700-point k-mesh for the density of states, spin-polarised): 1.9 min on 16 vCPUs (AMD EPYC)."]}}